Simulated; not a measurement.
{"formula": "RbYSeS", "space_group": "P6_3mc", "property": "refractive index and optical absorption", "method": {"name": "r²SCAN+rVV10 by independent particles, moved to HSE06's gap, without excitons, local fields, phonons or spin–orbit coupling", "program": "dft", "known_error": "In our tests on 54 crystals with direct gaps over 1.2 eV, it missed the refractive index measured below the gap by 3% on average, while Abbe numbers were about a quarter too high, and absorption near the edge was often only half the measured."}, "notes": ["The onsets share the error of HSE06's gap. In our tests on 150 semiconductors to which it gave 1 to 4 eV, HSE06 missed the measured gap by 0.3 eV on average, and was up to about 1 eV too narrow in ionic ones.", "The remaining notes are on the crystal's structure and ground state.", "The gap in r²SCAN+rVV10 is typically 20 to 30% too narrow, by our tests."], "caution": "Some of these results are doubtful; see the notes after them.", "values": {"refractive_index_at_long_wavelengths": 2.19, "electronic_permittivity": 4.81, "refractive_index_at_589_nm": 2.31, "refractive_index_at_589_nm_by_polarisation": {"across c": 2.34, "along c": 2.23}, "birefringence_at_long_wavelengths": 0.082, "birefringence_at_589_nm": 0.109, "abbe_number": 14, "onset_of_direct_absorption_at_1_per_μm_eV": 3.7, "onset_above_band_gap_eV": 0.75, "onset_of_direct_absorption_at_10_per_μm_eV": 3.82, "direct_absorption_at_589_nm_per_μm": 0, "efficiency_of_an_ideal_solar_cell_0.5_μm_thick_by_direct_absorption_percent": 0.4}, "structure": {"cell": {"a": 4.115, "c": 15.536}, "sites": [["Rb", "2b", "1/3", "2/3", 0], ["Y", "2a", 0, 0, 0.2422], ["Se", "2b", "1/3", "2/3", 0.3456], ["S", "2b", "1/3", "2/3", 0.6497]], "relaxed_in": "r²SCAN+rVV10", "starting_structure": "a calculated one from the Open Quantum Materials Database"}, "ground_state": {"method": "r²SCAN+rVV10", "program": "dft", "energy_above_hull_meV_per_atom": 7, "magnetic_order": "none"}, "notes_on_the_results": {"notes": ["Every transition is moved up by 0.60 eV, which makes the least direct gap 3.70 eV, as in HSE06. The band gap in HSE06 is 2.95 eV, and without phonons nothing is absorbed between the two.", "The transition across r²SCAN+rVV10's least direct gap, at M, is allowed: its Kane energy 2|p|²/m is 1.78 eV, as a mean over polarisations (2.7 across c and 0.00 along c). Another strong transition lies only 0.13 eV higher, and isn't counted.", "Some polarisation reaches 1 per μm at 3.70 eV, and at 3.79 eV all of them do, a spread of 0.09 eV. By axis, it is first reached at 3.70 eV across c and 3.79 eV along c.", "Up to 11 eV, the mean ε₂, smoothed by 0.1 eV, has peaks of 7.5 at 4.3 eV and 7.5 at 6.7 eV.", "Sunlight (AM1.5G) offers 2.1 mA/cm² above the band gap of 2.95 eV, of which a film 500 nm thick on a mirror, with no reflection at its front, absorbs 0.2 by direct transitions. With only the radiative loss of a perfect absorber with that gap, a film's efficiency would be 0.4%. With so indirect a gap a real film also absorbs with a phonon's help, as silicon does, and could be far more efficient.", "Spin–orbit coupling, which is left out, narrows the least direct gap by 0.06 eV, and may move the onsets by as much."]}, "run_times": {"this_property": ["HSE06 single point (8 atoms, 72 k-points): 9 s on 16 vCPUs (AMD EPYC).", "r²SCAN+rVV10 single point with independent-particle optics (8 atoms, 98 k-points, 93 bands, k·p interpolation between the k-points): 63 s on 4 vCPUs (Intel Xeon).", "r²SCAN+rVV10 single point with independent-particle optics (8 atoms, 98 k-points, 1 k-point for the optics, 28 empty bands): 43 s on 4 vCPUs (Intel Xeon).", "Together these used 9.5 vCPU-minutes."]}}